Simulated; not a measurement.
{"formula": "Rb2PbCl2F4", "space_group": "I4/mmm", "property": "spin–orbit splittings at the band edges", "method": {"name": "r²SCAN with spin–orbit coupling", "program": "dft", "known_error": "In our tests on 11 semiconductors with no atom heavier than tellurium, r²SCAN's split-off energies were typically 5% under the measured ones (in Carrier and Wei, arXiv:cond-mat/0403409), while its gaps are usually too narrow, and its spin splittings have had only one test against measurement (Sakano et al., arXiv:1205.3005)."}, "notes": ["The bands, and so the gap, were made self-consistent with spin–orbit coupling, with no atom moved.", "The crystal has an inversion, which with time reversal keeps every level twofold, so no band's spins are split.", "Coordinates of k are in the reciprocal axes of the conventional cell.", "The remaining notes are on the crystal's structure and ground state.", "The gap of a halide in r²SCAN+rVV10 is typically 25 to 35% too narrow, by our tests."], "structure": {"cell": {"a": 7.202, "c": 9.139}, "sites": [["Rb", "4d", 0, 0.5, 0.25], ["Pb", "2a", 0, 0, 0], ["Cl", "4e", 0, 0, 0.2741], ["F", "8i", 0.2892, 0, 0]], "relaxed_in": "r²SCAN+rVV10", "starting_structure": "a calculated one, made by putting other elements into a structure from the Materials Project or the Crystallography Open Database and relaxing it with the learned potential PET-OMat"}, "values": {"r²SCAN_gap_without_the_coupling_eV": 3.45, "r²SCAN_gap_with_the_coupling_eV": 3.43, "valence_top_at": "zone-boundary point k = (0, 0, 1)", "conduction_bottom_at": "Γ", "valence_spin_splitting_meV": 0, "valence_spin_splitting_coefficient_α_eV_Å": 0, "conduction_spin_splitting_meV": 0, "conduction_spin_splitting_coefficient_α_eV_Å": 0}, "ground_state": {"method": "r²SCAN+rVV10", "program": "dft", "energy_above_hull_meV_per_atom": 34, "magnetic_order": "none"}, "notes_on_the_results": {"notes": ["Without the coupling, neither edge is a threefold level that lies clear of the other bands, so no split-off energy is given."]}, "run_times": {"this_property": ["r²SCAN single point, 2 runs (9 atoms): 7 s (75 k-points) and 18 s (192 k-points) on 4 vCPUs (Intel Xeon).", "r²SCAN single point with band energies, 2 runs (9 atoms, 75 k-points): 10 s (bands at 34 k-points) and 11 s (bands at 6 k-points) on 4 vCPUs (Intel Xeon).", "r²SCAN+SOC single point with band energies (9 atoms, 75 k-points, with a search for the band edges over many further k-points): 9 s on 16 vCPUs (Intel Xeon).", "Together these used 5.5 vCPU-minutes."]}}